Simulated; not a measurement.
{"formula": "K6BaI8", "space_group": "Fm-3m", "property": "refractive index and optical absorption", "method": {"name": "r²SCAN+rVV10 by independent particles, moved to HSE06's gap, without excitons, local fields, phonons or spin–orbit coupling", "program": "dft", "known_error": "In our tests on 54 crystals with direct gaps over 1.2 eV, it missed the refractive index measured below the gap by 3% on average, while Abbe numbers were about a quarter too high, and absorption near the edge was often only half the measured."}, "notes": ["The onsets rest on HSE06's gap, which is too narrow in such halides, and leave out excitons, which lower a real edge and so take back part of that error. In our tests on five, that gap lay from 1.5 eV under the measured edge of absorption to 0.3 above it.", "The remaining notes are on the crystal's structure and ground state.", "The gap of a halide in r²SCAN+rVV10 is typically 25 to 35% too narrow, by our tests.", "With spin–orbit coupling a gap in r²SCAN+rVV10 is usually too narrow, so it needn't be nearer the real one than the gap without."], "caution": "Some of these results are doubtful; see the notes after them.", "structure": {"cell": {"a": 14.025}, "sites": [["K", "24d", 0, 0.25, 0.25], ["Ba", "4a", 0, 0, 0], ["I", "8c", 0.25, 0.25, 0.25], ["I", "24e", 0.2449, 0, 0]], "relaxed_in": "r²SCAN+rVV10", "starting_structure": "a calculated one from the Alexandria database"}, "values": {"refractive_index_at_long_wavelengths": 1.74, "electronic_permittivity": 3.02, "refractive_index_at_589_nm": 1.78, "abbe_number": 26, "onset_of_direct_absorption_at_1_per_μm_eV": 5.12, "onset_above_band_gap_eV": 0.01, "onset_of_direct_absorption_at_10_per_μm_eV": 5.56, "direct_absorption_at_589_nm_per_μm": 0, "efficiency_of_an_ideal_solar_cell_0.5_μm_thick_by_direct_absorption_percent": 0.0}, "ground_state": {"method": "r²SCAN+rVV10", "program": "dft", "energy_above_hull_meV_per_atom": 25, "magnetic_order": "none"}, "notes_on_the_results": {"notes": ["Every transition is moved up by 0.45 eV, which makes the least direct gap 5.11 eV, as in HSE06. That is also its band gap.", "The transition across r²SCAN+rVV10's least direct gap, at Γ, is allowed: its Kane energy 2|p|²/m is 8.52 eV, as a mean over polarisations. That is summed over the 3 transitions within about 0.03 eV of the lowest.", "Up to 12 eV, the mean ε₂, smoothed by 0.1 eV, has peaks of 3.1 at 6.0 eV, 5.4 at 7.6 eV and 5.2 at 8.8 eV.", "Spin–orbit coupling, which is left out, narrows the least direct gap by 0.35 eV, and may move the onsets by as much."]}, "run_times": {"this_property": ["HSE06 single point with band energies (15 atoms, 2×2×2 k-mesh, bands at 1 k-point): 22 s on 16 vCPUs (Intel Xeon).", "r²SCAN+rVV10 single point with independent-particle optics (15 atoms, 3×3×3 k-mesh, 218 bands, k·p interpolation between the k-points): 1.7 min on 4 vCPUs (Intel Xeon).", "r²SCAN+rVV10 single point with independent-particle optics (15 atoms, 3×3×3 k-mesh, 1 k-point for the optics, 63 empty bands): 71 s on 4 vCPUs (Intel Xeon).", "Together these used 17 vCPU-minutes."]}}